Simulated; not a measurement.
{"formula": "Hg3MoTe2F6", "space_group": "C2/m", "property": "refractive index and optical absorption", "method": {"name": "r²SCAN+U+rVV10 by independent particles, moved to HSE06's gap, without excitons, local fields, phonons or spin–orbit coupling", "program": "dft", "known_error": "We have no test on magnets, and in our tests on 54 other crystals with direct gaps over 1.2 eV, it missed the refractive index measured below the gap by 3% on average."}, "notes": ["Spin–orbit coupling, which is left out, may change the gap and this spectrum.", "The onsets share the error of HSE06's gap. In our one test on a magnet of a 4d or 5d metal HSE06's gap was about 2 eV wider than the measured one, and in 44 magnetic insulators of 3d metals it missed by 0.7 eV on average.", "Coordinates of k are in the reciprocal axes of the conventional cell.", "The remaining notes are on the crystal's structure and ground state.", "r²SCAN+U+rVV10 can choose the wrong magnetic order, or give one to a crystal that really has none."], "caution": "Some of these results are doubtful; see the notes after them.", "values": {"refractive_index_at_long_wavelengths": 2.4, "electronic_permittivity": 5.77, "refractive_index_at_589_nm": 2.63, "refractive_index_at_589_nm_by_polarisation": {"at 32° from a": 2.45, "along b": 2.68, "at 43° from c": 2.76}, "birefringence_at_long_wavelengths": 0.243, "birefringence_at_589_nm": 0.312, "abbe_number": null, "onset_of_direct_absorption_at_1_per_μm_eV": 2.53, "onset_above_band_gap_eV": 0.65, "onset_of_direct_absorption_at_10_per_μm_eV": 3.34, "direct_absorption_at_589_nm_per_μm": 0.34, "efficiency_of_an_ideal_solar_cell_0.5_μm_thick_by_direct_absorption_percent": 10.3}, "structure": {"cell": {"a": 13.592, "b": 7.293, "c": 4.9, "beta": 100.28}, "sites": [["Hg", "2a", 0, 0, 0], ["Hg", "4f", 0.25, 0.25, 0.5], ["Mo", "2d", 0, 0.5, 0.5], ["Te", "4i", 0.1989, 0, 0.1026], ["F", "4i", 0.3977, 0, 0.7311], ["F", "8j", 0.0739, 0.2961, 0.7133]], "relaxed_in": "r²SCAN+U+rVV10 (U = 2.7 eV on Mo)", "starting_structure": "a calculated one from the Alexandria database"}, "ground_state": {"method": "r²SCAN+U+rVV10", "program": "dft", "energy_above_hull_meV_per_atom": 0, "magnetic_order": "ferromagnetic", "kind_of_order_is_decided_in_this_method": false}, "notes_on_the_results": {"notes": ["Every transition is moved up by 0.30 eV, which makes the least direct gap 1.99 eV, as in HSE06. The band gap in HSE06 is 1.88 eV, and without phonons nothing is absorbed between the two.", "The transition across r²SCAN+U+rVV10's least direct gap, at a point near k = (0.01, 0.37, −0.49), is weak: its Kane energy 2|p|²/m is 0.08 eV, as a mean over polarisations. That is summed over the 2 transitions within about 0.03 eV of the lowest. The first transition at that point whose mean Kane energy is 1 eV or more lies 1.26 eV higher.", "Direct absorption that is under 1 per μm, but can still matter in a thick piece, begins at the least direct gap of 1.99 eV.", "Some polarisation reaches 1 per μm at 2.51 eV, and at 3.07 eV all of them do, a spread of 0.56 eV. The first polarisation lies along b and the last at 5° from c, 90° apart. In between, the strongest absorption falls back to 1.8 per μm, at 2.88 eV.", "Up to 9 eV, the mean ε₂, smoothed by 0.1 eV, has peaks of 13 at 4.5 eV and 3.5 at 8.1 eV.", "Light of 589 nm lies above the direct gap, so the index there is the real part of a complex one, which we haven't tested and which can change fast with the wavelength. The mean index rises by 0.2183 from 656 to 486 nm, for an Abbe number of 7.5, which doesn't count, since the crystal absorbs at or near those wavelengths.", "Sunlight (AM1.5G) offers 17.4 mA/cm² above the band gap of 1.88 eV, of which a film 500 nm thick on a mirror, with no reflection at its front, absorbs 7.2 by direct transitions. With only the radiative loss of a perfect absorber with that gap, a film's efficiency would be 10.3%.", "In a magnet one shift for all transitions is crude, and those within an ion's own shell, which colour many such crystals, are missing. Local fields would lower the index and the absorption most for light polarised perpendicular to its layers. In our tests on four layered semiconductors, that index less the one within the layers was 0.2 to 0.6 too high, so a large birefringence may be half the real one, and a small one many times too small or of the wrong sign. If p, d or f levels of Hg and Te form a band edge, spin–orbit coupling mixes them, which can brighten a weak or forbidden transition, though not one that parity forbids, and can shrink the spread between polarisations.", "The remaining notes are on the crystal's structure and ground state.", "The magnetic order is undecided, since the lowest states are too close to rank with confidence.", "The gap depends on the order: in r²SCAN+U+rVV10 and on the same k-points, another state, with opposed spins and no net moment, has a gap that is 0.15 eV wider.", "The gap in r²SCAN+U+rVV10 may be too narrow, but a U on Mo or W can also open a gap in a crystal that is really a metal."]}, "run_times": {"this_property": ["HSE06 single point with band energies, 2 runs (12 atoms, 30 k-points, bands at 5 k-points, spin-polarised): 38 to 47 s each on 16 vCPUs (Intel Xeon).", "PBEsol+U single point, 2 runs (12 atoms, 12 k-points, spin-polarised): 6 to 8 s each on 4 vCPUs (Intel Xeon).", "PBEsol+U search for the lowest filling of the orbitals (12 atoms, 12 k-points, spin-polarised, light settings): 93 s on 4 vCPUs (Intel Xeon).", "r²SCAN+U+rVV10 single point with independent-particle optics (12 atoms, 192 k-points, 127 bands, k·p interpolation between the k-points, spin-polarised): 54 s on 16 vCPUs (Intel Xeon).", "r²SCAN+U+rVV10 single point with independent-particle optics (12 atoms, 192 k-points, 1 k-point for the optics, 25 empty bands, spin-polarised): 46 s on 16 vCPUs (Intel Xeon).", "Together these used 56 vCPU-minutes."]}}